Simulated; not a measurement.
{"fragment": "AlCl3", "formula": "AlCl3", "covered_by": "(Cp)*, 5 in the cell, or 3.1 a nm²", "abbreviations": {"Cp": "cyclopentadienyl, C5H5"}, "face": "RuAl(100)", "about": "Part of a network of reactions for the thermal atomic layer deposition of RuAl on itself. The slab was cut from the crystal at rev-vdW-DF2's lattice (a = 2.993 Å), and is 8.8 Å thick, with its lowest 57% of atoms held and Al outermost. In rev-vdW-DF2 it had the lowest surface energy of 8 endings of 5 low-index faces that aren't polar, each in its smallest cell, at chemical potentials midway between those of the film's equilibria with its two neighbouring solids. In rev-vdW-DF2's tests of this slab with Cl, CO and an adatom, a finer k-mesh than the energies' moved an energy of adsorption by up to 0.02 eV (0.9%), a wider cell (where the site was the same) by 0.02 eV (0.9%), and more held layers by 0.02 eV (1.2%), where the percentages are of those energies' mean size.", "method": "Plane-wave PAW DFT in our DFT code. rev-vdW-DF2 made the structures and vibrations, from starts that learned potentials proposed, and r²SCAN+rVV10, optB88-vdW and RPBE are single points on those structures. optB88-vdW is close kin to rev-vdW-DF2, so their agreement shows little. RPBE has no dispersion, so it binds large fragments too weakly, to the slab and to each other. A star marks what is adsorbed. Energies are electronic, with no zero-point energy unless they say so. PET-MAD ran with D3 dispersion. The slab is Al72Ru54, with its lowest 72 atoms held, in a cell of 1.61 nm² by 30 Å, with a dipole correction. Its k-mesh is 2×2 shifted for structures and 3×3 for energies, which are extrapolated from a Gaussian smearing of 0.2 eV. Each energy had a search for lower electronic states. rev-vdW-DF2's also tested for a magnet, and the other methods have spin only where it found one. In a bond or a structure the slab's atoms are marked (s) and the layer's (l), and z is from the slab's highest atom under the layer alone. Atoms count as bonded within 1.22 times the sum of their covalent radii plus 0.1 Å, and hollows of different stacking aren't told apart. Wavenumbers are with the slab held still, so by the reduced mass the stretch of a bond to one of its atoms is too low, by up to about half where that atom is much the lighter. The layer is held still too, so the stretch of a heavy atom's bond to one of its light atoms can be several times too low. The layer's copies are spectators, and whatever the equation names is added to them. Every structure has that same count, which stay whole on the slab but are arranged anew, and its energy is taken against the layer alone, as its own search arranged it, which needn't be the lowest way. What is added can squeeze the spectators into the rest of a small cell, which can cost more than on a wide face at this coverage. Only a metal atom that is added, bare or in a complex, may bond to spectators, and not if one of its ligands is their like. Any other bond to one counts as another species, and so as another step. Whether such a layer would form, or last at a process's temperature, isn't tested here.", "the_layer_alone_in_rev-vdW-DF2": {"copies_by_their_bonds": {"C to 1 Al": 3, "C to 1 Al (×2)": 2}}, "known_errors": ["Against 9 binding energies of H, O and small molecules on Ru, Rh and Ir, derived from measurements, the mean absolute error was 0.33 eV (29% of the mean size) in rev-vdW-DF2, 0.49 (43%) in r²SCAN+rVV10, 0.33 (29%) in optB88-vdW and 0.29 (25%) in RPBE. In rev-vdW-DF2, all of them were too strong. RPBE's error is mostly that of NH₃ and two alkanes, which it binds too weakly or not at all. In rev-vdW-DF2, 7 differences between them of over 0.2 eV (0.61 on average) were 25% off, and 100% had the right sign. So rev-vdW-DF2 missed our pass mark (0.2 eV and 25%, with differences under 50% off and 85% right in sign). Trends between faces are barely tested. No measured case had a halogen, a precursor or a large ligand, or was on Mo or a compound.", "In all 26 whole reactions that were checked against tabulated enthalpies (of metal halides, carbonyls and RuO₄), all four methods put the way from the gaseous precursor to the film too far uphill, by a mean 1.6 to 1.9 eV a molecule (47% to 57% of the mean size). Their spread doesn't show this error, and how it's shared among the steps is unknown.", "That check is of clean faces. Among spectators only two values were checked, water's binding among O on Ru and CO's barrier to burning among O on Rh (with 0.44 of a layer, against the measured 0.5), and the mean absolute error was 0.18 eV (20% of the mean size) in rev-vdW-DF2, 0.33 (37%) in r²SCAN+rVV10, 0.18 (21%) in optB88-vdW and 0.27 (30%) in RPBE. These are too few for a pass.", "A lower arrangement may exist. A fragment that is no step's reactant has seldom had such a start.", "Of 161 random states and tops on covered faces, a search twice as long from another seed found one lower by over 0.1 eV for 29 (18%), by 1.12 eV at most, and only a higher one for 25. It found one for 1 of the 2 that had none.", "In 14 random cases with no spin in the narrower cells, VASP's r²SCAN+rVV10 gave the saddles' heights over their two ends within 0.008 eV of this program's on average (1.0% of their mean size), and 0.04 eV at worst."], "search": "The learned potential PET-MAD relaxed 56 starts, and then 32 changes to the lowest. The starts brought the free molecule down onto the layer or into a hole in it, or took its poses from the clean face, so a lower form may lie behind a barrier. Some were set aside, as a spectator rose out of contact with the slab (2 starts); a spectator broke up (1 start). Another learned potential relaxed the lowest again. DFT relaxed 5 of the proposed structures.", "reaction": "AlCl3(g) → AlCl3*", "its_energy_eV": {"covered": {"rev-vdW-DF2": -1.23, "r²SCAN+rVV10": -1.4, "optB88-vdW": -1.34, "RPBE": -0.47, "range": "0.93 eV, 84% of their mean size (0.17 eV without RPBE)", "signs": "agree"}, "clean": {"rev-vdW-DF2": -2.54, "r²SCAN+rVV10": -2.66, "optB88-vdW": -2.57, "RPBE": -1.67}}, "rise_from_the_clean_face_eV": {"rev-vdW-DF2": 1.31, "r²SCAN+rVV10": 1.26, "optB88-vdW": 1.24, "RPBE": 1.2, "range": "0.11 eV, 9% of their mean size (0.07 eV without RPBE)", "signs": "agree"}, "entrance": "PET-MAD pressed the molecule through the layer onto the slab and lifted it off in several ways, and DFT relaxed only the highest point of the lowest one or two, with the height of its centre held and springs that keep its bonds from stretching far, which can raise it. A point whose layer then moved by over 0.8 Å is passed over, so the easiest way in may be lower. It lay 6.3 Å from the slab, and at -0.10 eV against the free molecule in rev-vdW-DF2. So no clear barrier over the gas was seen, but the potential may hide one further in. The layer moved by up to 0.8 Å in that relaxation, so a point further in may lie higher.", "in_rev-vdW-DF2": {"bonded": "it lies clear of the slab; Al to a spectator's C", "bonded_on_the_clean_face": "Al to 4 Al and 1 Ru; Cl to 1 Al (×3)", "bonds_to_the_slab_Å": "none, and the nearest contact is 5.39 Å", "own_bonds_Å": {"Al1–Cl2": 2.16, "Al1–Cl3": 2.12, "Al1–Cl4": 2.14}, "bader_charge_e": -0.07, "bader_charges_e": {"Al1": 2.36, "Cl2": -0.81, "Cl3": -0.8, "Cl4": -0.81}, "work_function_eV": {"the_layer_alone": 4.07, "with_it": 5.14}, "wavenumbers_cm-1": "31 43 55 93 103 107 149 152 238 369 498 531", "to_the_nearest_spectators_Å": ["Al1–C(l) 2.20", "Cl4–H(l) 2.82", "Cl2–H(l) 2.91"], "structure_Å": "Al1 0.00 0.00 5.27; Cl2 -0.50 -2.07 4.90; Cl3 1.06 0.28 7.08; Cl4 -1.65 1.33 4.98; C(l) 1.60 0.40 3.81; H(l) -1.91 -0.25 2.67; H(l) 1.23 -2.88 2.71"}, "notes": ["Some of the clean face's values are from a cell of another width.", "AlCl3* is bound differently on the clean face (Al to 4 Al and 1 Ru; Cl to 1 Al (×3)), so the two faces' values are of unlike states."], "doubts": ["Some of these results are doubtful; see the notes after them."], "notes_on_the_results": {"doubts": ["In rev-vdW-DF2 2 of 5 starts of AlCl3* didn't stay as they were. The lowest of those bonded to a spectator, or changed or pushed off one, 0.25 eV below the given state, which may be short-lived."]}, "run_times": ["a search for a fragment's layers with the learned potential PET-MAD (226 atoms): 6,252 s on 16 vCPUs (AMD EPYC).", "anneals by molecular dynamics, and relaxations with a learned potential, and not DFT (176 atoms): 105 s on one shared H100.", "relaxations with a learned potential, and not DFT, 2 runs (176 to 180 atoms): 2 to 4 s each on one shared H100.", "rev-vdW-DF2 relaxation of a slab in our DFT code, 9 runs (176 to 180 atoms): 517 to 1,205 s each on 16 vCPUs (AMD EPYC).", "rev-vdW-DF2 single point on a slab in our DFT code, with a search for lower electronic states, 5 runs (176 to 180 atoms): 67 to 567 s each on 16 vCPUs (AMD EPYC).", "a search for a fragment's poses with the learned potential PET-MAD (130 atoms): 693 s on 16 vCPUs (AMD EPYC).", "a search for a fragment's poses among spectators with the learned potential PET-MAD, 2 runs (180 atoms): 1,891 to 2,000 s each on 16 vCPUs (AMD EPYC, Intel Xeon).", "r²SCAN+rVV10 single point on a slab in our DFT code, with a search for lower electronic states, 4 runs (176 to 180 atoms): 343 to 406 s each on 16 vCPUs (AMD EPYC).", "optB88-vdW single point on a slab in our DFT code, with a search for lower electronic states, 4 runs (176 to 180 atoms): 118 to 177 s each on 16 vCPUs (AMD EPYC).", "RPBE single point on a slab in our DFT code, with a search for lower electronic states, 4 runs (176 to 180 atoms): 94 to 145 s each on 16 vCPUs (AMD EPYC).", "a run of our DFT code that needed more memory, 3 runs (176 to 180 atoms): 290 to 381 s each on 16 vCPUs (AMD EPYC).", "rev-vdW-DF2 single point on a slab in our DFT code, with a search for lower electronic states, 3 runs (176 to 180 atoms): 224 to 282 s each on 32 vCPUs (AMD EPYC).", "rev-vdW-DF2 force constants of an adsorbate by finite differences in our DFT code (180 atoms): 1,038 s on 16 vCPUs (AMD EPYC).", "rev-vdW-DF2 relaxation with a molecule's height held in our DFT code, with the learned potential PET-MAD choosing the steps, 2 runs (180 atoms): 334 to 745 s each on 16 vCPUs (AMD EPYC)."]}